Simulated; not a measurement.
{"formula": "Y3MoO7", "space_group": "C222_1", "property": "phonon spectrum", "method": {"name": "harmonic phonons by finite displacements in r²SCAN+U", "program": "Our DFT code for the forces and phonopy 4.13 for the dynamical matrices, with our own scripts for the force constants, their interpolation and the sums", "known_error": "In our tests of r²SCAN, 11 of 136 crystals with a measured structure had an imaginary mode, and in 7 crystals whose lowest mode was at 20i to 73i cm⁻¹, VASP's lay within 9 cm⁻¹ of it. Those tests had phonopy's usual interpolation, and not this one, which hasn't been tested against measurement. It's least sure for the softest sound waves, which it can make too stiff or too soft, above all in layers, chains or molecules."}, "notes": ["The force constants are from frozen waves at 6 distinct wavevectors, on a superlattice that is at least 12 Å across.", "The LO–TO splitting is from Born charges and ε∞ found by perturbation theory in our DFT code with PBEsol+U, on the crystal as relaxed in PBEsol+U, with a U of 4.38 eV on Mo, so the longitudinal modes and the highest frequency are less sure than the rest.", "The optical frequencies at Γ are without the shift of the longitudinal modes.", "The zone's boundary is listed only where a wave doubles the cell.", "A negative frequency is an imaginary one.", "Wavevectors q are in the reciprocal axes of the conventional cell. After ≡ comes the shortest equivalent one.", "The remaining notes are on the crystal's structure and ground state.", "The gap in r²SCAN+U may be too narrow, but a U on Mo or W can also open a gap in a crystal that is really a metal.", "r²SCAN+U can choose the wrong magnetic order, or give one to a crystal that really has none.", "A U can give moments to a compound with one d electron that really has none, as it does the metal SrVO₃, and VO₂, whose ions really pair."], "caution": "Some of these results are doubtful; see the notes after them.", "values": {"has_imaginary_modes": true, "most_imaginary_frequency_cm-1": -208, "most_imaginary_at": "q = (1, 0, 0) ≡ (0, 1, 0)", "highest_frequency_cm-1": 815, "optical_frequencies_at_gamma_cm-1": [-69, 46, 86, 95, 104, 113, 115, 137, 140, 151, 152, 165, 174, 175, 177, 192, 201, 227, 227, 230, 237, 241, 257, 258, 269, 272, 284, 299, 301, 311, 314, 314, 319, 331, 339, 344, 355, 356, 362, 376, 389, 390, 404, 418, 432, 443, 450, 458, 458, 482, 487, 489, 493, 505, 541, 549, 587, 607, 633, 637, 645, 756, 814], "highest_longitudinal_frequency_at_gamma_cm-1": 815, "frequencies_at_zone_boundary_cm-1": {"q = (1, 0, 0) ≡ (0, 1, 0)": [-208, 62, 90, 93, 109, 112, 115, 122, 124, 125, 132, 133, 138, 140, 147, 162, 169, 171, 176, 177, 195, 208, 221, 226, 250, 254, 264, 265, 267, 276, 285, 293, 296, 297, 300, 308, 326, 349, 350, 356, 369, 369, 374, 388, 396, 398, 430, 435, 440, 445, 450, 464, 485, 506, 514, 526, 557, 565, 600, 601, 603, 639, 705, 709, 758, 810], "q = (1/2, 1/2, 0)": [-169, -14, 60, 72, 88, 89, 101, 119, 136, 139, 144, 149, 153, 156, 163, 166, 171, 184, 199, 207, 211, 216, 235, 242, 250, 254, 266, 276, 279, 285, 288, 292, 293, 305, 320, 332, 339, 341, 342, 347, 358, 370, 370, 381, 413, 423, 424, 430, 437, 447, 456, 474, 488, 494, 502, 507, 555, 560, 598, 604, 615, 630, 642, 731, 757, 812], "q = (1, 0, 1/2) ≡ (0, 1, 1/2)": [-130, -130, 88, 88, 104, 104, 116, 116, 122, 122, 138, 138, 143, 143, 161, 161, 169, 169, 180, 180, 216, 216, 230, 230, 244, 244, 267, 267, 269, 269, 281, 281, 291, 291, 326, 326, 342, 342, 346, 346, 370, 370, 371, 371, 396, 396, 429, 429, 445, 445, 454, 454, 473, 473, 536, 536, 554, 554, 613, 613, 644, 644, 672, 672, 796, 796], "q = (1/2, 1/2, 1/2)": [-117, -117, 63, 63, 104, 104, 123, 123, 129, 129, 149, 149, 162, 162, 169, 169, 187, 187, 208, 208, 226, 226, 229, 229, 238, 238, 251, 251, 269, 269, 279, 279, 309, 309, 328, 328, 342, 342, 352, 352, 370, 370, 381, 381, 406, 406, 427, 427, 436, 436, 454, 454, 480, 480, 529, 529, 550, 550, 596, 596, 637, 637, 676, 676, 796, 796], "q = (0, 0, 1/2)": [-27, -27, 77, 77, 91, 91, 112, 112, 129, 129, 148, 148, 152, 152, 169, 169, 184, 184, 201, 201, 214, 214, 228, 228, 249, 249, 258, 258, 270, 270, 300, 300, 311, 311, 337, 337, 342, 342, 353, 353, 371, 371, 382, 382, 414, 414, 423, 423, 439, 439, 461, 461, 482, 482, 526, 526, 540, 540, 578, 578, 622, 622, 665, 665, 797, 797]}, "dispersion_cm-1": {"(ζ, 0, 0)": {"ζ = 0": [-69, 0, 0, 0, 46, 86, 101, 104, 113, 115, 137, 151, 152, 165, 170, 174, 175, 177, 192, 227, 227, 229, 235, 237, 241, 257, 258, 269, 272, 284, 299, 301, 311, 314, 315, 319, 331, 339, 344, 355, 356, 367, 389, 390, 404, 418, 432, 443, 450, 452, 458, 476, 482, 487, 493, 505, 541, 549, 571, 587, 626, 633, 645, 710, 756, 815], "ζ = 1/2*": [-169, -69, 56, 77, 78, 83, 112, 120, 129, 138, 141, 145, 156, 162, 162, 168, 174, 175, 195, 203, 211, 221, 231, 239, 241, 254, 263, 269, 280, 283, 286, 291, 294, 302, 325, 326, 335, 348, 351, 360, 362, 367, 376, 384, 405, 414, 427, 428, 440, 444, 455, 467, 484, 497, 508, 521, 551, 557, 582, 597, 621, 636, 676, 711, 759, 813], "ζ = 1": [-208, 62, 90, 93, 109, 112, 115, 122, 124, 125, 132, 133, 138, 140, 147, 162, 169, 171, 176, 177, 195, 208, 221, 226, 250, 254, 264, 265, 267, 276, 285, 293, 296, 297, 300, 308, 326, 349, 350, 356, 369, 369, 374, 388, 396, 398, 430, 435, 440, 445, 450, 464, 485, 506, 514, 526, 557, 565, 600, 601, 603, 639, 705, 709, 758, 810]}, "(0, ζ, 0)": {"ζ = 0": [-68, 0, 0, 0, 46, 86, 95, 109, 113, 115, 137, 140, 152, 165, 174, 175, 177, 189, 192, 201, 227, 230, 230, 241, 250, 257, 262, 272, 275, 284, 299, 302, 311, 314, 319, 331, 338, 344, 355, 356, 362, 376, 386, 389, 390, 418, 419, 432, 443, 457, 458, 476, 482, 487, 489, 505, 541, 549, 561, 607, 633, 637, 645, 696, 756, 814], "ζ = 1/2*": [-102, 19, 65, 79, 90, 104, 114, 116, 125, 127, 131, 142, 151, 153, 156, 159, 169, 180, 186, 190, 199, 227, 238, 251, 253, 254, 262, 268, 271, 273, 284, 290, 294, 295, 312, 322, 343, 345, 351, 358, 361, 371, 379, 380, 394, 397, 433, 438, 444, 445, 454, 473, 483, 485, 513, 517, 542, 556, 580, 599, 620, 639, 684, 704, 757, 812], "ζ = 1": [-208, 62, 90, 93, 109, 112, 115, 122, 124, 125, 132, 133, 138, 140, 147, 162, 169, 171, 176, 177, 195, 208, 221, 226, 250, 254, 264, 265, 267, 276, 285, 293, 296, 297, 300, 308, 326, 349, 350, 356, 369, 369, 374, 388, 396, 398, 430, 435, 440, 445, 450, 464, 485, 506, 514, 526, 557, 565, 600, 601, 603, 639, 705, 709, 758, 810]}, "(0, 0, ζ)": {"ζ = 0": [-69, 0, 0, 0, 46, 86, 95, 104, 113, 115, 137, 140, 151, 155, 167, 174, 175, 177, 193, 201, 227, 230, 233, 237, 241, 258, 258, 269, 272, 297, 301, 311, 314, 314, 319, 331, 339, 344, 345, 355, 362, 376, 388, 390, 404, 418, 429, 442, 443, 450, 458, 458, 487, 489, 493, 505, 541, 549, 568, 587, 607, 637, 644, 700, 756, 814], "ζ = 1/4*": [-52, 26, 46, 48, 83, 88, 100, 112, 118, 131, 132, 143, 149, 158, 159, 172, 180, 186, 196, 205, 210, 226, 234, 235, 250, 253, 258, 263, 266, 286, 298, 307, 313, 317, 323, 333, 339, 344, 351, 359, 360, 374, 384, 386, 411, 414, 427, 433, 440, 444, 450, 468, 483, 487, 510, 515, 538, 549, 571, 584, 611, 637, 645, 687, 772, 811], "ζ = 1/2": [-27, -27, 77, 77, 91, 91, 112, 112, 129, 129, 148, 148, 152, 152, 169, 169, 184, 184, 201, 201, 214, 214, 228, 228, 249, 249, 258, 258, 270, 270, 300, 300, 311, 311, 337, 337, 342, 342, 353, 353, 371, 371, 382, 382, 414, 414, 423, 423, 439, 439, 461, 461, 482, 482, 526, 526, 540, 540, 578, 578, 622, 622, 665, 665, 797, 797]}}, "density_of_states": {"bin_width_cm-1": 50, "percent_of_modes": [0, 5, 11, 11, 9, 11, 9, 9, 8, 6, 4, 4, 4, 2, 1, 2, 1], "percent_imaginary": 2.9}, "mean_frequency_cm-1": null, "zero_point_energy_meV_per_atom": null, "vibrational_entropy_J_per_K_mol_atoms": null, "isochoric_heat_capacity_J_per_K_mol_atoms": null}, "structure": {"cell": {"a": 7.446, "b": 10.436, "c": 7.406}, "sites": [["Y", "4a", 0.0251, 0, 0], ["Y", "8c", 0.2321, 0.2675, 0.7545], ["Mo", "4a", 0.5017, 0, 0], ["O", "4b", 0, 0.1306, 0.25], ["O", "4b", 0, 0.5727, 0.25], ["O", "4b", 0, 0.8631, 0.25], ["O", "8c", 0.1872, 0.375, 0.0354], ["O", "8c", 0.2026, 0.3782, 0.4736]], "relaxed_in": "r²SCAN+U (U = 2.7 eV on Mo)", "starting_structure": "a calculated one from the Alexandria database"}, "ground_state": {"method": "r²SCAN+U", "program": "our DFT code", "energy_above_hull_meV_per_atom": null, "magnetic_order": "ferromagnetic", "kind_of_order_is_decided_in_this_method": false}, "notes_on_the_results": {"notes": ["For the interpolation, each force constant, apart from the dipoles' part, which is summed by Ewald's method, is shared among its pair's periodic images, with weights that fall as the seventh power of their distance, and the shares are then adjusted to meet Born and Huang's conditions of rotational invariance and zero stress. That leaves the modes at the superlattice's own wavevectors as they were calculated.", "There are imaginary modes at 6 of the 6 wavevectors that were calculated. The lowest calculated mode is 208i cm⁻¹ at the zone-boundary point q = (1, 0, 0) ≡ (0, 1, 0). It has 83% of its kinetic energy on O and 17% on Y. O moves furthest. So the crystal would distort at 0 K, unless zero-point motion prevents it. Heat can make such a structure stable, which harmonic phonons can't show.", "The sums over the modes don't count as values, since they need every mode to be real. With every imaginary mode, which is 2.9% of all, taken as a real one of the same size, the sums over the zone give a mean frequency of 331 cm⁻¹, a zero-point energy of 61.5 meV per atom, and at 298 K an entropy of 20.6 and a heat capacity of 19.8 J/(K·mol of atoms). The lowest gap in the spectrum runs from 731 to 756 cm⁻¹.", "The forces are those of its calculated ferromagnetic order at 0 K.", "The dispersion's lines are in the reciprocal axes of the conventional cell, and run from Γ up to the wave that doubles the primitive cell. A point with * is interpolated, which is least sure for the lowest branches, and can make a real mode imaginary, or an imaginary one real. At ζ = 0 the longitudinal modes have their shift for that direction.", "The remaining notes are on the crystal's structure and ground state.", "The magnetic order is undecided, since the lowest states are too close to rank with confidence.", "The gap depends on the order: in r²SCAN+U and on the same k-points, another state, with opposed spins and no net moment, has a gap that is 0.17 eV wider."]}, "run_times": {"this_property": ["Our DFT code, r²SCAN+U single point, 158 runs (spin-polarised): from 31 s (22 atoms, 128 k-points) to 3.1 min (44 atoms, 64 k-points) on 16 vCPUs (AMD EPYC), summing to 5.1 h.", "Our DFT code, PBEsol+U single point, 5 runs (22 atoms, spin-polarised): from 14 s (16 k-points, light settings) to 72 s (128 k-points) on 4 vCPUs (Intel Xeon), summing to 2.7 min.", "Our DFT code, PBEsol+U search for the lowest filling of the orbitals, 2 runs (22 atoms, 8 k-points, spin-polarised, light settings): 15 s to 2.0 min each on 4 vCPUs (Intel Xeon).", "Our DFT code, PBEsol+U relaxation (22 atoms, 36 k-points, spin-polarised, 6 steps): 18 s on 16 vCPUs (AMD EPYC).", "Our DFT code, PBEsol+U single point with band energies, 2 runs (22 atoms, 128 k-points, spin-polarised): 19 s (bands at 11 k-points) and 26 s (bands at 53 k-points) on 16 vCPUs (AMD EPYC).", "Our DFT code, PBEsol+U DFPT permittivity and Born charges with their ground state (22 atoms, 72 k-points, 288-point k-mesh for the field's response in a reduced basis, spin-polarised): 5.2 min on 16 vCPUs (AMD EPYC).", "phonopy, phonon spectrum and thermal properties from given force constants (22 atoms): 4 s on 4 vCPUs (AMD EPYC).", "phonopy, phonon spectrum and thermal properties from given force constants (22 atoms): 28 s on 1 vCPU (Intel Xeon).", "phonopy, phonon density of states from given force constants (22 atoms): 6 s on 1 vCPU (Intel Xeon).", "phonopy, phonon dispersion from given force constants (22 atoms): 1 s on 1 vCPU (Intel Xeon).", "Together these used 84 vCPU-hours."]}}